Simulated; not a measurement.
{"formula": "In(O2)F4", "space_group": "C2/m", "property": "lattice thermal conductivity", "of": {"temperature_K": 300}, "method": {"name": "harmonic phonons by finite displacements in r²SCAN+rVV10", "program": "Our DFT code for the forces and phonopy 4.13 for the interpolation, with our own scripts for the force constants and sums", "known_error": "In our tests of r²SCAN, 11 of 136 crystals with a measured structure had an imaginary mode, and in 7 crystals whose lowest mode was at 20i to 73i cm⁻¹, VASP's lay within 9 cm⁻¹ of it."}, "notes": ["Wavevectors q are in the reciprocal axes of the conventional cell.", "The remaining notes are on the crystal's structure and ground state.", "r²SCAN+rVV10 can choose the wrong magnetic order, or give one to a crystal that really has none."], "caution": "The crystal's structure or ground state is in some doubt; see the notes after the results.", "values": {"conductivity_W_per_m_K": null}, "structure": {"cell": {"a": 5.19, "b": 5.147, "c": 6.325, "beta": 96.58}, "sites": [["In", "2a", 0, 0, 0], ["O", "4h", 0, 0.3892, 0.5], ["F", "8j", 0.2184, 0.252, 0.8072]], "relaxed_in": "r²SCAN+rVV10", "starting_structure": "a calculated one from the Alexandria database"}, "ground_state": {"method": "r²SCAN+rVV10", "program": "our DFT code", "energy_above_hull_meV_per_atom": 38, "magnetic_order": "antiferromagnetic"}, "notes_on_the_results": {"notes": ["No conductivity was calculated, since the Boltzmann equation needs every phonon to be real.", "There are imaginary modes at 2 of the 6 wavevectors that were calculated. The lowest calculated mode is 83i cm⁻¹ at the zone-boundary point q = (1, 0, 0). It has 93% of its kinetic energy on F. F moves furthest. So the crystal would distort at 0 K, unless zero-point motion prevents it. Heat can make such a structure stable, which harmonic phonons can't show.", "The remaining notes are on the crystal's structure and ground state.", "The crystal's relaxation began in space group P-1 with 7 atoms in the primitive cell, and ended within 0.03 Å of the higher symmetry of space group C2/m.", "Where a spin is spread over several atoms, as here, the gap in r²SCAN+rVV10 was typically about half of HSE06's in our tests."]}, "run_times": {"this_property": ["Our DFT code, r²SCAN+rVV10 single point, 58 runs (spin-polarised): from 5 s (14 atoms, 120 k-points) to 28 s (28 atoms, 60 k-points) on 16 vCPUs, summing to 10 min.", "Our DFT code, PBEsol single point (14 atoms, 60 k-points, spin-polarised): 15 s on 4 vCPUs (Intel Xeon).", "Our DFT code, PBEsol relaxation, 2 runs (14 atoms, spin-polarised): 7 s (120 k-points, 9 steps) and 8 s (210 k-points, 2 steps) on 16 vCPUs (AMD EPYC).", "Our DFT code, PBEsol single point with band energies, 2 runs (14 atoms, 210 k-points, spin-polarised): 5 s (bands at 30 k-points) and 9 s (bands at 219 k-points) on 16 vCPUs (AMD EPYC).", "Our DFT code, PBEsol DFPT permittivity and Born charges with their ground state (14 atoms, 120 k-points, further k-points of its own for the field's response, spin-polarised): 33 s on 16 vCPUs (AMD EPYC).", "phonopy, phonon spectrum and thermal properties from given force constants (7 atoms): 2 s on 4 vCPUs (Intel Xeon).", "phonopy, phonon density of states from given force constants (7 atoms): 2 s on 4 vCPUs (Intel Xeon).", "Together these used 3.0 vCPU-hours."]}}